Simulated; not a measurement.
{"material": "amorphous Si₀.₈Ca₀.₂O₁.₈ on 4H-SiC", "family": "amorphous insulators on GaN and silicon carbide", "design": {"channel": "4H-SiC", "host": "Si", "guest": "Ca", "share": 0.2, "nitrogen": 0}, "what": "one periodic stack of amorphous Si₀.₈Ca₀.₂O₁.₈ and 4H-SiC(0001), with two interfaces", "formula": "Ca8C120H24O84Si152", "method": "Quenched from the melt with the learned potential PET-MAD, and partly relaxed in r²SCAN with the channel's inner planes held. The barriers use this stack's line-up, HSE06 edges for the channel, and dielectric-dependent PBE0 edges for the vibrating glass. The channel is two mirrored halves, whose backs are capped with hydrogen and face each other across a gap.", "check_against_measurements": {"summary": "Barriers for holes were compared with 18 photoemission values from three groups, mostly of simple oxides on GaN. A change of insulator within one group's values was 0.63 eV off, against 1.03 eV for predicting no change, but among the metal oxides alone it was hardly better than predicting no change. Barriers for electrons failed the same check (1.6 eV off, no better than no change), and oxynitrides, the interface's own dipole and the other properties are unchecked.", "properties": {"barrier for holes": {"bar": "missed, with an error in a change of 0.63 eV, where 0.5 was allowed and predicting no change gives 1.03", "least_change_taken_as_resolved": "0.65 eV"}}, "failed": {"barrier for electrons": "an error in a change of 1.63 eV, against a bar of 0.50 and 1.60 for predicting no change"}}, "known_limit": "Against 12 measured cases on GaN and SiC, ten of this method's conduction edges were within about 0.8 eV, as often high as low. MgO's was about 3 eV too low, and that of an oxide of Al and Ti 1.5 eV too high. So a change in the barrier for electrons between insulators was no better than predicting none.", "caveats": ["By our own rule, a cell is partly crystallised if its cations' strongest Bragg peak is over half a perfect crystal's. Glassy ones have 0.15 to 0.4 of it, and some lie between.", "The hybrid's gaps of these glasses can miss those of real films by about 2 eV either way. Silica's is 9.9 eV against a measured 8.9 (Afanas'ev and Stesmans, 2000), and MgO's barriers on GaN are 2.3 eV for holes and 0.1 for electrons, against a measured 1.2 and 2.8 (Supardan and colleagues, 2019)."], "against_photoemission": "This very pair wasn't compared. In the check's SiO₂ on 4H-SiC, the insulator's conduction edge over the channel's valence edge is 0.13 eV above one group's measured value, and the barrier for holes is 0.88 eV above one group's measured value. This design may miss by another amount.", "quench_ps": 13.8, "partly_crystallised": false, "strongest_bragg_peak_of_the_cations": 0.199, "barriers_ev": {"electrons": 1.965, "holes": 3.27}, "r2scan_gap_at_one_k_point_ev": 2.644, "largest_force_left_ev_angstrom": 0.125, "structure_from_learned_potential": {"lattice_angstrom": [[9.228, 5.328, 0.0], [-9.228, 5.328, 0.0], [0.0, 0.0, 46.476]], "sites_fractional": [["Si", 0.0029, 0.5047, 0.59], ["Si", 0.1689, 0.8367, 0.5887], ["Si", 0.0028, 0.0048, 0.5874], ["Si", 0.1668, 0.3347, 0.5884], ["Si", 0.3309, 0.6709, 0.5898], ["Si", 0.3332, 0.1702, 0.5883], ["Si", 0.5012, 0.5088, 0.5876], ["Si", 0.6751, 0.8373, 0.5914], ["Si", 0.502, 0.0004, 0.5923], ["Si", 0.6575, 0.3318, 0.5923], ["Si", 0.8376, 0.6742, 0.5904], ["Si", 0.8349, 0.1704, 0.5893], ["C", 0.1661, 0.6694, 0.5748], ["C", 0.3363, 0.0029, 0.5765], ["C", 0.1682, 0.1699, 0.5746], ["C", 0.331, 0.5034, 0.576], ["C", 0.5042, 0.834, 0.578], ["C", 0.5, 0.3386, 0.5758], ["C", 0.6721, 0.6723, 0.5758], ["C", 0.8341, 0.0034, 0.5756], ["C", 0.6669, 0.1702, 0.5778], ["C", 0.8309, 0.5006, 0.5791], ["C", 0.0027, 0.8375, 0.5758], ["C", 0.0005, 0.3376, 0.576], ["Si", 0.1666, 0.6669, 0.535], ["Si", 0.334, 0.0001, 0.5358], ["Si", 0.167, 0.1671, 0.5347], ["Si", 0.3324, 0.5006, 0.5353], ["Si", 0.5011, 0.8335, 0.5364], ["Si", 0.5005, 0.3342, 0.5354], ["Si", 0.668, 0.6682, 0.5354], ["Si", 0.8326, 0.0002, 0.5353], ["Si", 0.6665, 0.1674, 0.5364], ["Si", 0.8323, 0.4996, 0.5365], ["Si", 0.0004, 0.8338, 0.5352], ["Si", 1.0, 0.3343, 0.5354], ["C", 0.1667, 0.5, 0.522], ["C", 0.3333, 0.8333, 0.522], ["C", 0.1667, 1.0, 0.522], ["C", 0.3333, 0.3333, 0.522], ["C", 0.5, 0.6667, 0.522], ["C", 0.5, 0.1667, 0.522], ["C", 0.6667, 0.5, 0.522], ["C", 0.8333, 0.8333, 0.522], ["C", 0.6667, 1.0, 0.522], ["C", 0.8333, 0.3333, 0.522], ["C", 0.0, 0.6667, 0.522], ["C", 0.0, 0.1667, 0.522], ["Si", 0.1667, 0.5, 0.4813], ["Si", 0.3333, 0.8333, 0.4813], ["Si", 0.1667, 1.0, 0.4813], ["Si", 0.3333, 0.3333, 0.4813], ["Si", 0.5, 0.6667, 0.4813], ["Si", 0.5, 0.1667, 0.4813], ["Si", 0.6667, 0.5, 0.4813], ["Si", 0.8333, 0.8333, 0.4813], ["Si", 0.6667, 1.0, 0.4813], ["Si", 0.8333, 0.3333, 0.4813], ["Si", 0.0, 0.6667, 0.4813], ["Si", 0.0, 0.1667, 0.4813], ["C", 0.1667, 0.6667, 0.4677], ["C", 0.3333, 0.0, 0.4677], ["C", 0.1667, 0.1667, 0.4677], ["C", 0.3333, 0.5, 0.4677], ["C", 0.5, 0.8333, 0.4677], ["C", 0.5, 0.3333, 0.4677], ["C", 0.6667, 0.6667, 0.4677], ["C", 0.8333, 0.0, 0.4677], ["C", 0.6667, 0.1667, 0.4677], ["C", 0.8333, 0.5, 0.4677], ["C", 0.0, 0.8333, 0.4677], ["C", 0.0, 0.3333, 0.4677], ["Si", 0.1667, 0.6667, 0.4271], ["Si", 0.3333, 0.0, 0.4271], ["Si", 0.1667, 0.1667, 0.4271], ["Si", 0.3333, 0.5, 0.4271], ["Si", 0.5, 0.8333, 0.4271], ["Si", 0.5, 0.3333, 0.4271], ["Si", 0.6667, 0.6667, 0.4271], ["Si", 0.8333, 0.0, 0.4271], ["Si", 0.6667, 0.1667, 0.4271], ["Si", 0.8333, 0.5, 0.4271], ["Si", 0.0, 0.8333, 0.4271], ["Si", 0.0, 0.3333, 0.4271], ["C", 1.0, 0.5, 0.4137], ["C", 0.1667, 0.8333, 0.4137], ["C", 0.0, 0.0, 0.4137], ["C", 0.1667, 0.3333, 0.4137], ["C", 0.3333, 0.6667, 0.4137], ["C", 0.3333, 0.1667, 0.4137], ["C", 0.5, 0.5, 0.4137], ["C", 0.6667, 0.8333, 0.4137], ["C", 0.5, 1.0, 0.4137], ["C", 0.6667, 0.3333, 0.4137], ["C", 0.8333, 0.6667, 0.4137], ["C", 0.8333, 0.1667, 0.4137], ["Si", 1.0, 0.5, 0.3729], ["Si", 0.1667, 0.8333, 0.3729], ["Si", 0.0, 0.0, 0.3729], ["Si", 0.1667, 0.3333, 0.3729], ["Si", 0.3333, 0.6667, 0.3729], ["Si", 0.3333, 0.1667, 0.3729], ["Si", 0.5, 0.5, 0.3729], ["Si", 0.6667, 0.8333, 0.3729], ["Si", 0.5, 1.0, 0.3729], ["Si", 0.6667, 0.3333, 0.3729], ["Si", 0.8333, 0.6667, 0.3729], ["Si", 0.8333, 0.1667, 0.3729], ["C", 0.1667, 0.6667, 0.3594], ["C", 0.3333, 0.0, 0.3594], ["C", 0.1667, 0.1667, 0.3594], ["C", 0.3333, 0.5, 0.3594], ["C", 0.5, 0.8333, 0.3594], ["C", 0.5, 0.3333, 0.3594], ["C", 0.6667, 0.6667, 0.3594], ["C", 0.8333, 0.0, 0.3594], ["C", 0.6667, 0.1667, 0.3594], ["C", 0.8333, 0.5, 0.3594], ["C", 0.0, 0.8333, 0.3594], ["C", 0.0, 0.3333, 0.3594], ["H", 0.1667, 0.6667, 0.3363], ["H", 0.3333, 0.0, 0.3363], ["H", 0.1667, 0.1667, 0.3363], ["H", 0.3333, 0.5, 0.3363], ["H", 0.5, 0.8333, 0.3363], ["H", 0.5, 0.3333, 0.3363], ["H", 0.6667, 0.6667, 0.3363], ["H", 0.8333, 0.0, 0.3363], ["H", 0.6667, 0.1667, 0.3363], ["H", 0.8333, 0.5, 0.3363], ["H", 0.0, 0.8333, 0.3363], ["H", 0.0, 0.3333, 0.3363], ["Si", 0.0036, 0.4983, 0.0008], ["Si", 0.1667, 0.8339, 0.9973], ["Si", 0.9974, 0.9982, 0.0021], ["Si", 0.16, 0.3289, 0.0005], ["Si", 0.3336, 0.6705, 0.998], ["Si", 0.3304, 0.1664, 0.9995], ["Si", 0.4963, 0.4994, 0.0003], ["Si", 0.6671, 0.8343, 0.0008], ["Si", 0.503, 0.0085, 0.9961], ["Si", 0.669, 0.3408, 0.0001], ["Si", 0.8362, 0.6684, 0.0008], ["Si", 0.8312, 0.163, 0.0019], ["C", 0.1681, 0.6679, 0.0128], ["C", 0.3348, 0.0015, 0.0119], ["C", 0.1656, 0.1665, 0.0138], ["C", 0.3295, 0.5003, 0.0125], ["C", 0.4999, 0.8377, 0.0115], ["C", 0.4986, 0.3337, 0.0132], ["C", 0.6654, 0.6658, 0.0133], ["C", 0.8311, 0.9982, 0.0159], ["C", 0.6665, 0.1708, 0.0125], ["C", 0.8371, 0.5022, 0.0139], ["C", 0.0011, 0.8336, 0.0137], ["C", 0.9973, 0.3305, 0.0148], ["Si", 0.1674, 0.6674, 0.0536], ["Si", 0.3339, 0.0, 0.0531], ["Si", 0.1667, 0.1667, 0.0544], ["Si", 0.3324, 0.5004, 0.0538], ["Si", 0.4994, 0.8346, 0.0533], ["Si", 0.4996, 0.3331, 0.054], ["Si", 0.6665, 0.6666, 0.0542], ["Si", 0.8328, 0.9995, 0.0552], ["Si", 0.6659, 0.167, 0.0537], ["Si", 0.8343, 0.5003, 0.0544], ["Si", 0.0005, 0.8331, 0.0541], ["Si", 0.9996, 0.3328, 0.0548], ["C", 0.1667, 0.5, 0.0676], ["C", 0.3333, 0.8333, 0.0676], ["C", 0.1667, 1.0, 0.0676], ["C", 0.3333, 0.3333, 0.0676], ["C", 0.5, 0.6667, 0.0676], ["C", 0.5, 0.1667, 0.0676], ["C", 0.6667, 0.5, 0.0676], ["C", 0.8333, 0.8333, 0.0676], ["C", 0.6667, 1.0, 0.0676], ["C", 0.8333, 0.3333, 0.0676], ["C", 0.0, 0.6667, 0.0676], ["C", 0.0, 0.1667, 0.0676], ["Si", 0.1667, 0.5, 0.1083], ["Si", 0.3333, 0.8333, 0.1083], ["Si", 0.1667, 1.0, 0.1083], ["Si", 0.3333, 0.3333, 0.1083], ["Si", 0.5, 0.6667, 0.1083], ["Si", 0.5, 0.1667, 0.1083], ["Si", 0.6667, 0.5, 0.1083], ["Si", 0.8333, 0.8333, 0.1083], ["Si", 0.6667, 1.0, 0.1083], ["Si", 0.8333, 0.3333, 0.1083], ["Si", 0.0, 0.6667, 0.1083], ["Si", 0.0, 0.1667, 0.1083], ["C", 0.1667, 0.6667, 0.1219], ["C", 0.3333, 0.0, 0.1219], ["C", 0.1667, 0.1667, 0.1219], ["C", 0.3333, 0.5, 0.1219], ["C", 0.5, 0.8333, 0.1219], ["C", 0.5, 0.3333, 0.1219], ["C", 0.6667, 0.6667, 0.1219], ["C", 0.8333, 0.0, 0.1219], ["C", 0.6667, 0.1667, 0.1219], ["C", 0.8333, 0.5, 0.1219], ["C", 0.0, 0.8333, 0.1219], ["C", 0.0, 0.3333, 0.1219], ["Si", 0.1667, 0.6667, 0.1625], ["Si", 0.3333, 0.0, 0.1625], ["Si", 0.1667, 0.1667, 0.1625], ["Si", 0.3333, 0.5, 0.1625], ["Si", 0.5, 0.8333, 0.1625], ["Si", 0.5, 0.3333, 0.1625], ["Si", 0.6667, 0.6667, 0.1625], ["Si", 0.8333, 0.0, 0.1625], ["Si", 0.6667, 0.1667, 0.1625], ["Si", 0.8333, 0.5, 0.1625], ["Si", 0.0, 0.8333, 0.1625], ["Si", 0.0, 0.3333, 0.1625], ["C", 1.0, 0.5, 0.176], ["C", 0.1667, 0.8333, 0.176], ["C", 0.0, 0.0, 0.176], ["C", 0.1667, 0.3333, 0.176], ["C", 0.3333, 0.6667, 0.176], ["C", 0.3333, 0.1667, 0.176], ["C", 0.5, 0.5, 0.176], ["C", 0.6667, 0.8333, 0.176], ["C", 0.5, 1.0, 0.176], ["C", 0.6667, 0.3333, 0.176], ["C", 0.8333, 0.6667, 0.176], ["C", 0.8333, 0.1667, 0.176], ["Si", 1.0, 0.5, 0.2167], ["Si", 0.1667, 0.8333, 0.2167], ["Si", 0.0, 0.0, 0.2167], ["Si", 0.1667, 0.3333, 0.2167], ["Si", 0.3333, 0.6667, 0.2167], ["Si", 0.3333, 0.1667, 0.2167], ["Si", 0.5, 0.5, 0.2167], ["Si", 0.6667, 0.8333, 0.2167], ["Si", 0.5, 1.0, 0.2167], ["Si", 0.6667, 0.3333, 0.2167], ["Si", 0.8333, 0.6667, 0.2167], ["Si", 0.8333, 0.1667, 0.2167], ["C", 0.1667, 0.6667, 0.2303], ["C", 0.3333, 0.0, 0.2303], ["C", 0.1667, 0.1667, 0.2303], ["C", 0.3333, 0.5, 0.2303], ["C", 0.5, 0.8333, 0.2303], ["C", 0.5, 0.3333, 0.2303], ["C", 0.6667, 0.6667, 0.2303], ["C", 0.8333, 0.0, 0.2303], ["C", 0.6667, 0.1667, 0.2303], ["C", 0.8333, 0.5, 0.2303], ["C", 0.0, 0.8333, 0.2303], ["C", 0.0, 0.3333, 0.2303], ["H", 0.1667, 0.6667, 0.2533], ["H", 0.3333, 0.0, 0.2533], ["H", 0.1667, 0.1667, 0.2533], ["H", 0.3333, 0.5, 0.2533], ["H", 0.5, 0.8333, 0.2533], ["H", 0.5, 0.3333, 0.2533], ["H", 0.6667, 0.6667, 0.2533], ["H", 0.8333, 0.0, 0.2533], ["H", 0.6667, 0.1667, 0.2533], ["H", 0.8333, 0.5, 0.2533], ["H", 0.0, 0.8333, 0.2533], ["H", 0.0, 0.3333, 0.2533], ["Si", 0.1629, 0.6766, 0.6382], ["O", 0.839, 0.5246, 0.7639], ["O", 0.857, 0.0016, 0.9204], ["O", 0.5968, 0.3426, 0.7192], ["Si", 0.793, 0.7797, 0.6478], ["O", 0.4745, 0.8179, 0.8284], ["O", 0.494, 0.0439, 0.7995], ["O", 0.8299, 0.1383, 0.9669], ["O", 0.2952, 0.7332, 0.9047], ["O", 0.189, 0.4849, 0.9229], ["O", 0.7578, 0.7381, 0.8473], ["Ca", 0.2294, 0.2471, 0.6868], ["O", 0.1567, 0.0021, 0.8423], ["O", 0.6543, 0.5342, 0.9217], ["Si", 0.3102, 0.169, 0.9301], ["O", 0.5606, 0.9566, 0.9077], ["Ca", 0.4921, 0.9725, 0.672], ["O", 0.1483, 0.3105, 0.6236], ["Si", 0.5086, 0.5452, 0.6558], ["O", 0.5219, 0.0361, 0.9612], ["O", 0.1621, 0.8166, 0.624], ["O", 0.33, 0.2691, 0.7367], ["O", 0.3583, 0.5493, 0.8609], ["Ca", 0.9312, 0.3244, 0.6824], ["O", 0.0988, 0.053, 0.7714], ["Si", 0.4911, 0.4956, 0.9308], ["O", 0.3816, 0.711, 0.7187], ["O", 0.6897, 0.1713, 0.6911], ["O", 0.5874, 0.798, 0.756], ["O", 0.3211, 0.1747, 0.9647], ["Si", 0.7583, 0.8642, 0.7602], ["O", 0.4164, 0.1289, 0.6722], ["Si", 0.4916, 0.1207, 0.7703], ["O", 0.835, 0.8551, 0.7301], ["Si", 0.2807, 0.431, 0.8368], ["Si", 0.678, 0.464, 0.7789], ["O", 0.5764, 0.1071, 0.7428], ["O", 0.0093, 0.17, 0.67], ["O", 0.0811, 0.285, 0.7737], ["Si", 0.4973, 0.408, 0.7317], ["O", 0.8521, 0.7031, 0.6254], ["O", 0.113, 0.0427, 0.7164], ["O", 0.151, 0.4656, 0.8232], ["Si", 0.5396, 0.0695, 0.9255], ["O", 0.1682, 0.697, 0.6731], ["O", 0.3048, 0.6754, 0.6248], ["Si", 0.4132, 0.7145, 0.7536], ["O", 0.148, 0.0777, 0.917], ["O", 0.2088, 0.2706, 0.852], ["O", 0.5054, 0.9981, 0.6263], ["Si", 0.6724, 0.2386, 0.7201], ["O", 0.9772, 0.0473, 0.8729], ["Ca", 0.1638, 0.8392, 0.9169], ["O", 0.3401, 0.6778, 0.9626], ["O", 0.7079, 0.5351, 0.8101], ["Si", 0.8333, 0.9959, 0.9541], ["O", 0.8336, 0.657, 0.9656], ["Si", 0.1126, 0.835, 0.8371], ["Si", 0.3428, 0.5614, 0.7011], ["Si", 0.9589, 0.8903, 0.7063], ["O", 0.9754, 0.9952, 0.9674], ["O", 0.862, 0.1728, 0.6246], ["O", 0.9042, 0.8828, 0.6733], ["O", 0.3568, 0.8048, 0.773], ["Si", 0.0597, 0.386, 0.9449], ["O", 0.7843, 0.7817, 0.7864], ["Si", 0.0276, 0.6411, 0.6963], ["O", 0.2357, 0.8369, 0.8154], ["O", 0.9464, 0.8191, 0.9045], ["O", 0.1826, 0.4291, 0.6995], ["O", 0.6188, 0.3154, 0.6275], ["Si", 0.0859, 0.1063, 0.8463], ["O", 0.4896, 0.4993, 0.9654], ["Si", 0.9483, 0.4704, 0.751], ["O", 0.7088, 0.8423, 0.6269], ["Si", 0.8298, 0.3477, 0.9066], ["O", 0.5753, 0.2897, 0.7794], ["O", 0.8416, 0.0349, 0.7689], ["O", 0.3343, 0.1804, 0.6231], ["O", 0.0122, 0.4786, 0.9659], ["O", 0.4526, 0.3759, 0.6631], ["O", 0.8767, 0.4091, 0.8749], ["Ca", 0.1331, 0.5482, 0.871], ["O", 0.1644, 0.8317, 0.9635], ["Ca", 0.5316, 0.7873, 0.8733], ["O", 0.3829, 0.3349, 0.9188], ["O", 0.9749, 0.7595, 0.8141], ["Ca", 0.1096, 0.7577, 0.7726], ["O", 0.8705, 0.5063, 0.9229], ["O", 0.6879, 0.8521, 0.9656], ["O", 0.9346, 0.2958, 0.9216], ["Si", 0.7986, 0.7111, 0.8165], ["O", 0.1338, 0.316, 0.9653], ["Si", 0.4015, 0.8724, 0.8071], ["O", 0.6706, 0.6495, 0.667], ["O", 0.3115, 0.5508, 0.7636], ["Ca", 0.8311, 0.6177, 0.879], ["Si", 0.981, 0.9819, 0.9041], ["O", 0.021, 0.7811, 0.7084], ["O", 0.0839, 0.736, 0.8645], ["Si", 0.7601, 0.516, 0.9453], ["Si", 0.0001, 0.1208, 0.784], ["O", 0.4089, 0.6076, 0.6685], ["O", 0.8933, 0.5106, 0.6823], ["O", 0.6768, 0.3707, 0.9651], ["O", 0.3868, 0.0772, 0.9187], ["O", 0.3198, 0.0425, 0.7579], ["Si", 0.1886, 0.4459, 0.7883], ["O", 0.9898, 0.0946, 0.818], ["O", 0.5017, 0.5403, 0.6214], ["O", 0.059, 0.5015, 0.7771], ["O", 0.0043, 0.0224, 0.6227], ["O", 0.5855, 0.5114, 0.7583], ["Si", 0.2167, 0.104, 0.746], ["Si", 0.0037, 0.1642, 0.6363], ["O", 0.4677, 0.6254, 0.9186], ["O", 0.4565, 0.5062, 0.712], ["O", 0.8423, 0.3233, 0.7336], ["O", 0.6643, 0.2349, 0.9155], ["Si", 0.4662, 0.2423, 0.6468], ["Si", 0.3295, 0.6461, 0.9282], ["O", 0.3218, 0.4133, 0.8039], ["O", 0.0248, 0.5255, 0.6256], ["O", 0.0615, 0.5949, 0.7284]]}, "structure_after_r2scan": {"lattice_angstrom": [[9.228, 5.328, 0.0], [-9.228, 5.328, 0.0], [0.0, 0.0, 46.476]], "sites_fractional": [["Si", 0.0022, 0.5021, 0.5897], ["Si", 0.1678, 0.8343, 0.5889], ["Si", 0.0023, 0.0025, 0.5872], ["Si", 0.1665, 0.3328, 0.5884], ["Si", 0.3312, 0.6695, 0.5897], ["Si", 0.3329, 0.1684, 0.5884], ["Si", 0.5006, 0.5055, 0.5876], ["Si", 0.674, 0.8354, 0.5911], ["Si", 0.5016, 0.9999, 0.5918], ["Si", 0.6581, 0.3299, 0.5919], ["Si", 0.8362, 0.6715, 0.5901], ["Si", 0.8349, 0.1684, 0.5893], ["C", 0.1661, 0.6679, 0.5749], ["C", 0.3349, 0.0011, 0.5765], ["C", 0.1682, 0.1682, 0.5746], ["C", 0.3312, 0.502, 0.5763], ["C", 0.5036, 0.833, 0.5779], ["C", 0.4996, 0.3365, 0.5758], ["C", 0.6705, 0.6698, 0.5758], ["C", 0.8336, 0.0015, 0.5755], ["C", 0.6675, 0.1688, 0.5775], ["C", 0.8309, 0.4991, 0.5789], ["C", 0.0019, 0.8352, 0.5759], ["C", 0.0004, 0.3358, 0.5759], ["Si", 0.1666, 0.6667, 0.5351], ["Si", 0.3336, 0.9998, 0.5358], ["Si", 0.1671, 0.1669, 0.5347], ["Si", 0.3323, 0.5003, 0.5354], ["Si", 0.501, 0.8332, 0.5363], ["Si", 0.5003, 0.3338, 0.5354], ["Si", 0.6678, 0.6678, 0.5354], ["Si", 0.8324, 0.9998, 0.5353], ["Si", 0.6668, 0.1672, 0.5362], ["Si", 0.8322, 0.4992, 0.5364], ["Si", 0.0004, 0.8335, 0.5352], ["Si", 0.9999, 0.334, 0.5354], ["C", 0.1667, 0.5, 0.522], ["C", 0.3333, 0.8333, 0.522], ["C", 0.1667, 1.0, 0.522], ["C", 0.3333, 0.3333, 0.522], ["C", 0.5, 0.6667, 0.522], ["C", 0.5, 0.1667, 0.522], ["C", 0.6667, 0.5, 0.522], ["C", 0.8333, 0.8333, 0.522], ["C", 0.6667, 1.0, 0.522], ["C", 0.8333, 0.3333, 0.522], ["C", 0.0, 0.6667, 0.522], ["C", 0.0, 0.1667, 0.522], ["Si", 0.1667, 0.5, 0.4813], ["Si", 0.3333, 0.8333, 0.4813], ["Si", 0.1667, 1.0, 0.4813], ["Si", 0.3333, 0.3333, 0.4813], ["Si", 0.5, 0.6667, 0.4813], ["Si", 0.5, 0.1667, 0.4813], ["Si", 0.6667, 0.5, 0.4813], ["Si", 0.8333, 0.8333, 0.4813], ["Si", 0.6667, 1.0, 0.4813], ["Si", 0.8333, 0.3333, 0.4813], ["Si", 0.0, 0.6667, 0.4813], ["Si", 0.0, 0.1667, 0.4813], ["C", 0.1667, 0.6667, 0.4677], ["C", 0.3333, 0.0, 0.4677], ["C", 0.1667, 0.1667, 0.4677], ["C", 0.3333, 0.5, 0.4677], ["C", 0.5, 0.8333, 0.4677], ["C", 0.5, 0.3333, 0.4677], ["C", 0.6667, 0.6667, 0.4677], ["C", 0.8333, 0.0, 0.4677], ["C", 0.6667, 0.1667, 0.4677], ["C", 0.8333, 0.5, 0.4677], ["C", 0.0, 0.8333, 0.4677], ["C", 0.0, 0.3333, 0.4677], ["Si", 0.1667, 0.6667, 0.4271], ["Si", 0.3333, 0.0, 0.4271], ["Si", 0.1667, 0.1667, 0.4271], ["Si", 0.3333, 0.5, 0.4271], ["Si", 0.5, 0.8333, 0.4271], ["Si", 0.5, 0.3333, 0.4271], ["Si", 0.6667, 0.6667, 0.4271], ["Si", 0.8333, 0.0, 0.4271], ["Si", 0.6667, 0.1667, 0.4271], ["Si", 0.8333, 0.5, 0.4271], ["Si", 0.0, 0.8333, 0.4271], ["Si", 0.0, 0.3333, 0.4271], ["C", 1.0, 0.5, 0.4137], ["C", 0.1667, 0.8333, 0.4137], ["C", 0.0, 0.0, 0.4137], ["C", 0.1667, 0.3333, 0.4137], ["C", 0.3333, 0.6667, 0.4137], ["C", 0.3333, 0.1667, 0.4137], ["C", 0.5, 0.5, 0.4137], ["C", 0.6667, 0.8333, 0.4137], ["C", 0.5, 1.0, 0.4137], ["C", 0.6667, 0.3333, 0.4137], ["C", 0.8333, 0.6667, 0.4137], ["C", 0.8333, 0.1667, 0.4137], ["Si", 1.0, 0.5, 0.3729], ["Si", 0.1667, 0.8333, 0.3729], ["Si", 0.0, 0.0, 0.3729], ["Si", 0.1667, 0.3333, 0.3729], ["Si", 0.3333, 0.6667, 0.3729], ["Si", 0.3333, 0.1667, 0.3729], ["Si", 0.5, 0.5, 0.3729], ["Si", 0.6667, 0.8333, 0.3729], ["Si", 0.5, 1.0, 0.3729], ["Si", 0.6667, 0.3333, 0.3729], ["Si", 0.8333, 0.6667, 0.3729], ["Si", 0.8333, 0.1667, 0.3729], ["C", 0.1667, 0.6667, 0.3594], ["C", 0.3333, 0.0, 0.3594], ["C", 0.1667, 0.1667, 0.3594], ["C", 0.3333, 0.5, 0.3594], ["C", 0.5, 0.8333, 0.3594], ["C", 0.5, 0.3333, 0.3594], ["C", 0.6667, 0.6667, 0.3594], ["C", 0.8333, 0.0, 0.3594], ["C", 0.6667, 0.1667, 0.3594], ["C", 0.8333, 0.5, 0.3594], ["C", 0.0, 0.8333, 0.3594], ["C", 0.0, 0.3333, 0.3594], ["H", 0.1667, 0.6667, 0.3363], ["H", 0.3333, 0.0, 0.3363], ["H", 0.1667, 0.1667, 0.3363], ["H", 0.3333, 0.5, 0.3363], ["H", 0.5, 0.8333, 0.3363], ["H", 0.5, 0.3333, 0.3363], ["H", 0.6667, 0.6667, 0.3363], ["H", 0.8333, 0.0, 0.3363], ["H", 0.6667, 0.1667, 0.3363], ["H", 0.8333, 0.5, 0.3363], ["H", 0.0, 0.8333, 0.3363], ["H", 0.0, 0.3333, 0.3363], ["Si", 0.0023, 0.4956, 0.0012], ["Si", 0.1661, 0.8318, 0.9975], ["Si", 0.9972, 0.9965, 0.0022], ["Si", 0.1601, 0.3271, 0.0009], ["Si", 0.3328, 0.668, 0.9984], ["Si", 0.3299, 0.1643, 0.9997], ["Si", 0.496, 0.4973, 0.0004], ["Si", 0.6663, 0.8322, 0.001], ["Si", 0.502, 0.0061, 0.9968], ["Si", 0.6682, 0.3383, 0.0004], ["Si", 0.8353, 0.666, 0.0008], ["Si", 0.8308, 0.1609, 0.0021], ["C", 0.1673, 0.6658, 0.0128], ["C", 0.334, 0.9997, 0.012], ["C", 0.1654, 0.1646, 0.0139], ["C", 0.3297, 0.4987, 0.0125], ["C", 0.4992, 0.8355, 0.0117], ["C", 0.4979, 0.3317, 0.0133], ["C", 0.665, 0.6639, 0.0132], ["C", 0.8308, 0.9964, 0.0159], ["C", 0.6664, 0.169, 0.0126], ["C", 0.8365, 0.5002, 0.014], ["C", 0.0005, 0.8316, 0.0136], ["C", 0.9968, 0.3284, 0.0149], ["Si", 0.1671, 0.6669, 0.0536], ["Si", 0.3337, 0.9996, 0.0532], ["Si", 0.1666, 0.1663, 0.0543], ["Si", 0.3323, 0.4999, 0.0537], ["Si", 0.4993, 0.8341, 0.0533], ["Si", 0.4994, 0.3326, 0.054], ["Si", 0.6664, 0.6663, 0.0541], ["Si", 0.8327, 0.9992, 0.0552], ["Si", 0.6661, 0.1669, 0.0538], ["Si", 0.8343, 0.5, 0.0544], ["Si", 0.0004, 0.8327, 0.0541], ["Si", 0.9993, 0.3323, 0.0548], ["C", 0.1667, 0.5, 0.0676], ["C", 0.3333, 0.8333, 0.0676], ["C", 0.1667, 1.0, 0.0676], ["C", 0.3333, 0.3333, 0.0676], ["C", 0.5, 0.6667, 0.0676], ["C", 0.5, 0.1667, 0.0676], ["C", 0.6667, 0.5, 0.0676], ["C", 0.8333, 0.8333, 0.0676], ["C", 0.6667, 1.0, 0.0676], ["C", 0.8333, 0.3333, 0.0676], ["C", 0.0, 0.6667, 0.0676], ["C", 0.0, 0.1667, 0.0676], ["Si", 0.1667, 0.5, 0.1083], ["Si", 0.3333, 0.8333, 0.1083], ["Si", 0.1667, 1.0, 0.1083], ["Si", 0.3333, 0.3333, 0.1083], ["Si", 0.5, 0.6667, 0.1083], ["Si", 0.5, 0.1667, 0.1083], ["Si", 0.6667, 0.5, 0.1083], ["Si", 0.8333, 0.8333, 0.1083], ["Si", 0.6667, 1.0, 0.1083], ["Si", 0.8333, 0.3333, 0.1083], ["Si", 0.0, 0.6667, 0.1083], ["Si", 0.0, 0.1667, 0.1083], ["C", 0.1667, 0.6667, 0.1219], ["C", 0.3333, 0.0, 0.1219], ["C", 0.1667, 0.1667, 0.1219], ["C", 0.3333, 0.5, 0.1219], ["C", 0.5, 0.8333, 0.1219], ["C", 0.5, 0.3333, 0.1219], ["C", 0.6667, 0.6667, 0.1219], ["C", 0.8333, 0.0, 0.1219], ["C", 0.6667, 0.1667, 0.1219], ["C", 0.8333, 0.5, 0.1219], ["C", 0.0, 0.8333, 0.1219], ["C", 0.0, 0.3333, 0.1219], ["Si", 0.1667, 0.6667, 0.1625], ["Si", 0.3333, 0.0, 0.1625], ["Si", 0.1667, 0.1667, 0.1625], ["Si", 0.3333, 0.5, 0.1625], ["Si", 0.5, 0.8333, 0.1625], ["Si", 0.5, 0.3333, 0.1625], ["Si", 0.6667, 0.6667, 0.1625], ["Si", 0.8333, 0.0, 0.1625], ["Si", 0.6667, 0.1667, 0.1625], ["Si", 0.8333, 0.5, 0.1625], ["Si", 0.0, 0.8333, 0.1625], ["Si", 0.0, 0.3333, 0.1625], ["C", 1.0, 0.5, 0.176], ["C", 0.1667, 0.8333, 0.176], ["C", 0.0, 0.0, 0.176], ["C", 0.1667, 0.3333, 0.176], ["C", 0.3333, 0.6667, 0.176], ["C", 0.3333, 0.1667, 0.176], ["C", 0.5, 0.5, 0.176], ["C", 0.6667, 0.8333, 0.176], ["C", 0.5, 1.0, 0.176], ["C", 0.6667, 0.3333, 0.176], ["C", 0.8333, 0.6667, 0.176], ["C", 0.8333, 0.1667, 0.176], ["Si", 1.0, 0.5, 0.2167], ["Si", 0.1667, 0.8333, 0.2167], ["Si", 0.0, 0.0, 0.2167], ["Si", 0.1667, 0.3333, 0.2167], ["Si", 0.3333, 0.6667, 0.2167], ["Si", 0.3333, 0.1667, 0.2167], ["Si", 0.5, 0.5, 0.2167], ["Si", 0.6667, 0.8333, 0.2167], ["Si", 0.5, 1.0, 0.2167], ["Si", 0.6667, 0.3333, 0.2167], ["Si", 0.8333, 0.6667, 0.2167], ["Si", 0.8333, 0.1667, 0.2167], ["C", 0.1667, 0.6667, 0.2303], ["C", 0.3333, 0.0, 0.2303], ["C", 0.1667, 0.1667, 0.2303], ["C", 0.3333, 0.5, 0.2303], ["C", 0.5, 0.8333, 0.2303], ["C", 0.5, 0.3333, 0.2303], ["C", 0.6667, 0.6667, 0.2303], ["C", 0.8333, 0.0, 0.2303], ["C", 0.6667, 0.1667, 0.2303], ["C", 0.8333, 0.5, 0.2303], ["C", 0.0, 0.8333, 0.2303], ["C", 0.0, 0.3333, 0.2303], ["H", 0.1667, 0.6667, 0.2533], ["H", 0.3333, 0.0, 0.2533], ["H", 0.1667, 0.1667, 0.2533], ["H", 0.3333, 0.5, 0.2533], ["H", 0.5, 0.8333, 0.2533], ["H", 0.5, 0.3333, 0.2533], ["H", 0.6667, 0.6667, 0.2533], ["H", 0.8333, 0.0, 0.2533], ["H", 0.6667, 0.1667, 0.2533], ["H", 0.8333, 0.5, 0.2533], ["H", 0.0, 0.8333, 0.2533], ["H", 0.0, 0.3333, 0.2533], ["Si", 0.1616, 0.671, 0.6378], ["O", 0.84, 0.5094, 0.764], ["O", 0.8556, 0.9923, 0.9205], ["O", 0.5988, 0.3306, 0.7188], ["Si", 0.7894, 0.7742, 0.6473], ["O", 0.4682, 0.8037, 0.8294], ["O", 0.4991, 0.0268, 0.7977], ["O", 0.83, 0.1348, 0.9669], ["O", 0.2959, 0.7254, 0.9042], ["O", 0.1848, 0.4804, 0.9233], ["O", 0.7651, 0.7262, 0.8465], ["Ca", 0.2309, 0.23, 0.6852], ["O", 0.1528, 0.9853, 0.8435], ["O", 0.6532, 0.5282, 0.9217], ["Si", 0.3084, 0.1622, 0.9304], ["O", 0.558, 0.9486, 0.9092], ["Ca", 0.4974, 0.9675, 0.6706], ["O", 0.1474, 0.3073, 0.6237], ["Si", 0.5068, 0.5344, 0.6559], ["O", 0.5203, 0.0331, 0.9619], ["O", 0.1595, 0.8111, 0.6242], ["O", 0.3315, 0.2544, 0.7361], ["O", 0.3543, 0.5346, 0.8615], ["Ca", 0.9337, 0.3149, 0.6817], ["O", 0.0995, 0.0363, 0.7707], ["Si", 0.49, 0.4888, 0.931], ["O", 0.3788, 0.6943, 0.719], ["O", 0.6931, 0.1616, 0.6901], ["O", 0.5863, 0.785, 0.7564], ["O", 0.3193, 0.1696, 0.9648], ["Si", 0.7574, 0.8491, 0.7599], ["O", 0.417, 0.1201, 0.6718], ["Si", 0.4933, 0.1057, 0.7692], ["O", 0.8318, 0.8409, 0.7294], ["Si", 0.2796, 0.4164, 0.8372], ["Si", 0.6785, 0.4477, 0.7787], ["O", 0.577, 0.0938, 0.7413], ["O", 0.0111, 0.1614, 0.6696], ["O", 0.0845, 0.2687, 0.7742], ["Si", 0.4983, 0.3947, 0.7313], ["O", 0.8476, 0.6965, 0.6253], ["O", 0.1125, 0.0284, 0.7159], ["O", 0.1492, 0.4484, 0.8232], ["Si", 0.5377, 0.0632, 0.9265], ["O", 0.163, 0.6841, 0.673], ["O", 0.3065, 0.6742, 0.625], ["Si", 0.4118, 0.6975, 0.7537], ["O", 0.1466, 0.0699, 0.917], ["O", 0.2083, 0.2549, 0.8518], ["O", 0.5047, 0.0006, 0.6257], ["Si", 0.6746, 0.2276, 0.7192], ["O", 0.9745, 0.0376, 0.8729], ["Ca", 0.1647, 0.8324, 0.9172], ["O", 0.3384, 0.6736, 0.9628], ["O", 0.7091, 0.5191, 0.8099], ["Si", 0.8328, 0.992, 0.9542], ["O", 0.8331, 0.653, 0.9655], ["Si", 0.112, 0.8206, 0.8367], ["Si", 0.3397, 0.5438, 0.7017], ["Si", 0.9564, 0.8777, 0.7057], ["O", 0.9752, 0.9928, 0.9675], ["O", 0.8621, 0.1692, 0.6247], ["O", 0.9031, 0.8752, 0.6729], ["O", 0.3522, 0.7841, 0.7734], ["Si", 0.057, 0.3801, 0.9456], ["O", 0.7853, 0.7649, 0.7854], ["Si", 0.0241, 0.6277, 0.6962], ["O", 0.2385, 0.8332, 0.8147], ["O", 0.9476, 0.8107, 0.9042], ["O", 0.1805, 0.4099, 0.7011], ["O", 0.6207, 0.3118, 0.6271], ["Si", 0.0836, 0.0909, 0.8464], ["O", 0.4885, 0.4944, 0.9654], ["Si", 0.9497, 0.4567, 0.7508], ["O", 0.7063, 0.8387, 0.6269], ["Si", 0.8278, 0.3391, 0.907], ["O", 0.5767, 0.2733, 0.7792], ["O", 0.8422, 0.0195, 0.7688], ["O", 0.3348, 0.1778, 0.6234], ["O", 0.0089, 0.4728, 0.9662], ["O", 0.4592, 0.3681, 0.6639], ["O", 0.8743, 0.399, 0.8752], ["Ca", 0.1296, 0.532, 0.8715], ["O", 0.1651, 0.8292, 0.9635], ["Ca", 0.5203, 0.7792, 0.875], ["O", 0.3812, 0.3282, 0.9189], ["O", 0.9773, 0.7446, 0.813], ["Ca", 0.1112, 0.745, 0.7721], ["O", 0.8685, 0.4984, 0.923], ["O", 0.6874, 0.8491, 0.9657], ["O", 0.9336, 0.2887, 0.9219], ["Si", 0.8009, 0.6955, 0.8156], ["O", 0.1337, 0.3126, 0.9656], ["Si", 0.4004, 0.858, 0.8069], ["O", 0.6665, 0.6477, 0.6672], ["O", 0.3137, 0.5339, 0.7638], ["Ca", 0.8309, 0.6066, 0.879], ["Si", 0.9793, 0.9727, 0.9042], ["O", 0.0163, 0.7672, 0.7079], ["O", 0.0827, 0.7195, 0.8637], ["Si", 0.7596, 0.5114, 0.9454], ["Si", 0.0009, 0.1037, 0.7838], ["O", 0.3988, 0.5865, 0.6687], ["O", 0.8882, 0.4954, 0.6832], ["O", 0.6755, 0.3673, 0.9653], ["O", 0.3859, 0.0712, 0.919], ["O", 0.3206, 0.0272, 0.7572], ["Si", 0.1902, 0.4302, 0.7885], ["O", 0.9892, 0.0754, 0.8177], ["O", 0.5012, 0.5307, 0.6218], ["O", 0.0611, 0.4855, 0.7765], ["O", 0.004, 0.0183, 0.6225], ["O", 0.5846, 0.4945, 0.7585], ["Si", 0.2174, 0.0894, 0.7453], ["Si", 0.0039, 0.1597, 0.636], ["O", 0.464, 0.617, 0.9189], ["O", 0.4595, 0.4968, 0.7126], ["O", 0.843, 0.3096, 0.7334], ["O", 0.663, 0.2271, 0.9161], ["Si", 0.4693, 0.2346, 0.6464], ["Si", 0.3272, 0.6396, 0.9286], ["O", 0.3251, 0.4016, 0.8047], ["O", 0.0246, 0.5204, 0.6254], ["O", 0.0613, 0.5846, 0.7284]]}, "definitions": "The barrier for holes is the channel's valence edge less the insulator's, and that for electrons is the insulator's conduction edge less the channel's. By our own rule, the glass's valence edge passes over one filled level for every 20 anions, which in oxides usually puts it 0.2 to 0.7 eV under the highest, and with nitrogen can put it further. Its conduction edge passes over up to as many empty levels that are spread over fewer than ten atoms.", "run_times": ["r²SCAN and HSE06 on the channel's crystal (8 atoms): 8 s on 16 vCPUs (Intel Xeon).", "melt, quench and vibrations of the glass with PET-MAD, 6 runs (112 atoms): 963 to 2,879 s each on 4 vCPUs (AMD EPYC, Intel Xeon).", "r²SCAN relaxation of the glass in the DFT code, 6 runs (112 atoms): 143 to 340 s each on 16 vCPUs (AMD EPYC).", "levels of the glass in the DFT code, once with HSE06 and twice with dielectric-dependent PBE0, 6 runs (112 atoms): 212 to 683 s each on 16 vCPUs (AMD EPYC, Intel Xeon).", "melt and quench of the insulator on the channel with PET-MAD, 10 runs (292 atoms): 801 to 4,091 s each on 16 vCPUs (AMD EPYC, Intel Xeon).", "r²SCAN relaxation of the stack in the DFT code, 10 runs (388 atoms): 167 to 301 s each on 16 vCPUs (AMD EPYC)."]}